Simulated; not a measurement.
{"formula": "Ca3Zn6Ge5", "space_group": "Pmmn", "property": "Bader charges", "method": {"name": "r²SCAN, with Bader's analysis of the density", "program": "our DFT code", "known_error": "In our tests on over 100 crystals, our DFT code's and VASP's mean charges of an element differed by 0.01 e in the median, and by about 0.3 e at most, in perchlorates, where our DFT code's match a calculation with all the electrons."}, "notes": ["Sites are numbered by element in the order of the structure's list, and are given only where an element's atoms differ by 0.05 e or more.", "A Bader charge is not an oxidation state: in a salt it's usually smaller, and in an alloy it also counts how the atoms share the space.", "Our own script averages the atoms' charges, and gives any maximum of the density on a bond between two like atoms of a non-metal or metalloid to those atoms.", "Electrons between the atoms, as in an electride, count as an atom's unless the density has a maximum there."], "structure": {"origin_choice": 2, "cell": {"a": 4.074, "b": 12.331, "c": 10.745}, "sites": [["Ca", "2a", 0.25, 0.25, 0.247], ["Ca", "4e", 0.25, 0.5896, 0.249], ["Zn", "2b", 0.25, 0.75, -0.0079], ["Zn", "2b", 0.25, 0.75, 0.4906], ["Zn", "4e", 0.25, 0.0849, 1.0026], ["Zn", "4e", 0.25, 0.5719, 0.6228], ["Ge", "2a", 0.25, 0.25, 0.8599], ["Ge", "4e", 0.25, 0.1162, 0.5171], ["Ge", "4e", 0.25, 0.5802, 0.8535]], "relaxed_in": "r²SCAN", "starting_structure": "a calculated one from the Alexandria database"}, "values": {"mean_charges_e": {"Ca": 1.39, "Zn": 0.04, "Ge": -0.88}, "charges_of_unlike_sites_e": {"Zn1": 0.12, "Zn2": -0.07, "Zn3": 0.14, "Zn4": -0.05, "Ge1": -1.06, "Ge2": -0.65, "Ge3": -1.03}, "mean_basin_volumes_Å3": {"Ca": 14.3, "Zn": 16.7, "Ge": 25.4}}, "ground_state": {"method": "r²SCAN", "program": "our DFT code", "energy_above_hull_meV_per_atom": 45, "magnetic_order": "none"}, "run_times": {"this_property": ["Our DFT code, r²SCAN single point with Bader charges (28 atoms, 162 k-points): 62 s on 16 vCPUs (Intel Xeon)."]}}